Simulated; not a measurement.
{"formula": "K2ZnPu3O12", "space_group": "P-1", "property": "electric field gradients and quadrupole couplings", "method": {"name": "r²SCAN+U (U = 1 eV on Pu)", "program": "dft", "known_error": "In our tests on 74 crystals, none a known magnet or with a U, 83 quadrupole couplings lay typically 10% from the measured ones, but small ones can be far off, and in four salts with nearly degenerate d orbitals Fe's Mössbauer splittings were mostly 1.6 to 3 times too large."}, "notes": ["The gradients are for atoms at rest. Vzz is the tensor's principal value of largest size. A coupling is the size of eQVzz/h, for the isotope's tabulated quadrupole moment Q (Stone, IAEA, INDC(NDS)-0833, 2021). A site's number counts its element's sites in the structure's order.", "Spin–orbit coupling is left out, which can move the gradients at and beside Pu. In our tests it moved some heavy elements' by next to nothing, and Bi's in Bi₂Se₃ by over half.", "The gradients are those of the magnetic state, whose order, uneven filling of the orbitals or slight distortion can give a site a gradient or an asymmetry that the structure's symmetry forbids. Where it makes a site's atoms differ, the largest is given. An NQR line leaves out the hyperfine field of that order, which would split it.", "The remaining notes are on the crystal's structure and ground state.", "With spin–orbit coupling a gap in r²SCAN+U is usually too narrow, so it needn't be nearer the real one than the gap without.", "r²SCAN+U can choose the wrong magnetic order, or give one to a crystal that really has none.", "With a U, an order of the f orbitals can distort a crystal far more than it really does."], "caution": "Some of these results are doubtful; see the notes after them.", "values": {"sites": {"K": {"Vzz_1e21_V_per_m2": -0.29, "asymmetry": 0.95, "isotope": "39K", "quadrupole_coupling_size_MHz": 0.418, "highest_NQR_line_MHz": 0.239}, "Zn": {"Vzz_1e21_V_per_m2": 2.84, "asymmetry": 0.48, "Vzz_axis": "towards a neighbouring O", "isotope": "67Zn", "quadrupole_coupling_size_MHz": 8.38, "highest_NQR_line_MHz": 2.42}, "Pu1": {"Vzz_1e21_V_per_m2": null}, "Pu2": {"Vzz_1e21_V_per_m2": null}, "Pu3": {"Vzz_1e21_V_per_m2": null}, "O1": {"Vzz_1e21_V_per_m2": 5.12, "asymmetry": 0.37, "isotope": "17O", "quadrupole_coupling_size_MHz": 3.17, "highest_NQR_line_MHz": 0.927}, "O2": {"Vzz_1e21_V_per_m2": 7.08, "asymmetry": 0.41, "isotope": "17O", "quadrupole_coupling_size_MHz": 4.38, "highest_NQR_line_MHz": 1.27}, "O3": {"Vzz_1e21_V_per_m2": 6.88, "asymmetry": 0.23, "isotope": "17O", "quadrupole_coupling_size_MHz": 4.26, "highest_NQR_line_MHz": 1.26}, "O4": {"Vzz_1e21_V_per_m2": 5.95, "asymmetry": 0.6, "isotope": "17O", "quadrupole_coupling_size_MHz": 3.68, "highest_NQR_line_MHz": 1.04}, "O5": {"Vzz_1e21_V_per_m2": 4.69, "asymmetry": 0.89, "isotope": "17O", "quadrupole_coupling_size_MHz": 2.9, "highest_NQR_line_MHz": 0.781}, "O6": {"Vzz_1e21_V_per_m2": 5.63, "asymmetry": 0.42, "isotope": "17O", "quadrupole_coupling_size_MHz": 3.49, "highest_NQR_line_MHz": 1.01}}}, "structure": {"cell": {"a": 7.322, "b": 7.345, "c": 7.354, "alpha": 65.18, "beta": 64.46, "gamma": 64.59}, "sites": [["K", "2i", 0.3179, 0.5018, 0.3289], ["Zn", "1a", 0, 0, 0], ["Pu", "1b", 0, 0, 0.5], ["Pu", "1c", 0, 0.5, 0], ["Pu", "1d", 0.5, 0, 0], ["O", "2i", 0.0487, 0.689, 0.6724], ["O", "2i", 0.0506, 0.6895, 0.0675], ["O", "2i", 0.0629, 0.0579, 0.6853], ["O", "2i", 0.3041, 0.3487, 0.9328], ["O", "2i", 0.3199, 0.9172, 0.3214], ["O", "2i", 0.3292, 0.9206, 0.945]], "relaxed_in": "r²SCAN+U (U = 1 eV on Pu)", "starting_structure": "a calculated one from the Alexandria database"}, "ground_state": {"method": "r²SCAN+U", "program": "dft", "energy_above_hull_meV_per_atom": 132, "magnetic_order": "ferrimagnetic"}, "notes_on_the_results": {"notes": ["In 10²¹ V/m², Vzz comes out as +80.0 (asymmetry 0.30) at Pu1, +56.5 (asymmetry 0.93) at Pu2 and +91.9 (asymmetry 0.46) at Pu3. That isn't given as a value, since the f shell may be partly filled, and this calculation can't be relied on for which of its orbitals are filled.", "Where the asymmetry is near 1, Vzz's sign and axis say little.", "The remaining notes are on the crystal's structure and ground state.", "The crystal's relaxation began in space group R-3m with 18 atoms in the primitive cell, and didn't keep that symmetry.", "The ground state's moments on plutonium are the spins alone, without the orbital moments that spin–orbit coupling brings. The real moments on plutonium, and their order, may be quite different, or they may vanish.", "The electrons with a U may settle in several states, and this is the lowest that a search found in this cell."]}, "run_times": {"this_property": ["r²SCAN+U single point with electric field gradients (18 atoms, 144 k-points, spin-polarised): 57 s on 16 vCPUs (Intel Xeon)."]}}